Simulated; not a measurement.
{"formula": "Ca5Al2Sb6", "space_group": "Pbam", "property": "lattice thermal conductivity", "of": {"temperature_K": 600}, "method": {"name": "the phonons' Boltzmann equation with three-phonon, four-phonon and isotope scattering, and wave-like tunnelling between branches, on forces from r²SCAN+rVV10", "program": "The DFT code, phono3py 4.13 and FourPhonon 1.3, with our own scripts for the force constants", "known_error": "In our test of r²SCAN near 300 K on 44 crystals that are bonded in three dimensions, it lay typically 13% above single crystals' measured values and 50% above polycrystals', and one in ten was off by a factor of 2."}, "notes": ["The crystal is taken as perfectly ordered, and any mixing of its elements on one kind of site, as in a solid solution, would usually lower the conductivity, and greatly if their masses differ widely.", "The conductivity is a mean over directions, for the perfect lattice as it is at 0 K, whether or not that survives to this temperature.", "The force constants were fitted to the forces in 54 randomly displaced supercells, with Born charges found by perturbation theory with r²SCAN.", "The strongest bonds set the cubic forces' share, which says little of a loosely held atom.", "The carriers' medians are weighted by the heat that each mode carries, and that of the free path needn't be the product of the other two. These medians follow whichever modes still carry the heat, so more scattering can raise them.", "Branches are counted from the lowest at each wavevector.", "The phonons' mesh has 195 wavevectors, and a listed mode's share of the heat is that of all its equivalent wavevectors together. The modes nearest Γ also stand for the longer waves that the mesh misses, so their shares, and those of the lowest frequencies, depend on the mesh.", "Tunnelling between branches is in the conductivity, and is left out of the shares of the heat and of the medians.", "An element's sites are numbered in the order in which the structure lists them.", "Wavevectors q are in the reciprocal axes of the conventional cell.", "The values leave out spin–orbit coupling."], "caution": "The crystal's structure or ground state is in some doubt; see the notes after the results.", "structure": {"cell": {"a": 12.033, "b": 14.018, "c": 4.456}, "sites": [["Ca", "2a", 0, 0, 0], ["Ca", "4g", 0.0922, 0.2477, 0], ["Ca", "4g", 0.1742, 0.513, 0], ["Al", "4h", 0.169, 0.7117, 0.5], ["Sb", "4g", 0.1612, 0.8212, 0], ["Sb", "4h", 0.0241, 0.4002, 0.5], ["Sb", "4h", 0.1562, 0.0939, 0.5]], "relaxed_in": "r²SCAN+rVV10", "starting_structure": "a calculated one from the Materials Project"}, "values": {"conductivity_W_per_m_K": 1.0, "conductivity_by_axis_W_per_m_K": {"a": 0.83, "b": 0.82, "c": 1.4}, "isotopically_pure_conductivity_W_per_m_K": 1.0, "conductivity_in_100_nm_grains_W_per_m_K": 0.85, "conductivity_by_axis_within_one_100_nm_grain_W_per_m_K": {"a": 0.68, "b": 0.71, "c": 1.1}, "frequency_below_which_heat_is_carried_in_100_nm_grains_cm-1": {"50%": 47, "90%": 98}, "percent_of_heat_by_the_lowest_three_branches_in_100_nm_grains": 48, "lattice_thermal_diffusivity_mm2_per_s": 0.72, "isochoric_heat_capacity_MJ_per_m3_K": 1.41, "heat_carriers": {"median_free_path_nm": 11, "median_speed_km_per_s": 2.2, "median_lifetime_ps": 5.2, "percent_of_heat_capacity_that_carries_half_the_heat": 0.92}, "frequency_below_which_heat_is_carried_cm-1": {"50%": 40, "90%": 92}, "percent_of_heat_by_frequency_cm-1": {"0 to 40": 51, "40 to 60": 19, "60 to 80": 15, "80 to 100": 8, "100 to 120": 2, "120 to 140": 1, "over 140": 5}, "percent_of_heat_by_branch": {"1": 16, "2": 18, "3": 23, "4": 5, "5": 4, "6": 2, "7 to 78": 32}, "modes_that_carry_the_most_heat": [{"branch": 3, "at": "q = (0, 0, 1/13)", "equivalent_wavevectors": 2, "frequency_cm-1": 26, "speed_km_per_s": 4.4, "lifetime_ps": 35, "percent_of_heat": 7.3}, {"branch": 3, "at": "q = (1/5, 0, 0)", "equivalent_wavevectors": 2, "frequency_cm-1": 24, "speed_km_per_s": 4.2, "lifetime_ps": 27, "percent_of_heat": 4.9}, {"branch": 3, "at": "q = (0, 1/3, 0)", "equivalent_wavevectors": 2, "frequency_cm-1": 32, "speed_km_per_s": 3.7, "lifetime_ps": 15, "percent_of_heat": 3.4}, {"branch": 2, "at": "q = (1/5, 0, 1/13)", "equivalent_wavevectors": 4, "frequency_cm-1": 21, "speed_km_per_s": 2.5, "lifetime_ps": 23, "percent_of_heat": 2.8}, {"branch": 1, "at": "q = (0, 1/3, 1/13)", "equivalent_wavevectors": 4, "frequency_cm-1": 23, "speed_km_per_s": 2.3, "lifetime_ps": 20, "percent_of_heat": 2.5}, {"branch": 2, "at": "q = (1/5, 1/3, 0)", "equivalent_wavevectors": 4, "frequency_cm-1": 25, "speed_km_per_s": 2.5, "lifetime_ps": 15, "percent_of_heat": 2.2}, {"branch": 1, "at": "q = (1/5, 1/3, 1/13)", "equivalent_wavevectors": 8, "frequency_cm-1": 26, "speed_km_per_s": 2.2, "lifetime_ps": 11, "percent_of_heat": 2.2}, {"branch": 3, "at": "q = (1/5, 0, 1/13)", "equivalent_wavevectors": 4, "frequency_cm-1": 33, "speed_km_per_s": 3.9, "lifetime_ps": 7.2, "percent_of_heat": 2.2}], "heat_capacity_weighted_anharmonic_linewidth_percent_of_frequency": 3.8, "cubic_forces_at_classical_thermal_displacements_percent_of_harmonic": 28, "four_phonon_percent_of_heat_carrying_phonons_scattering": 13, "tunnelling_percent_of_conductivity": 19}, "measured": ["The measured thermal conductivity of the lattice is 1.5 W/(m K), at 305 K (quoted on the web site rsc.org).", "Defects scatter too, so a real sample's value tends to lie below a perfect crystal's."], "ground_state": {"method": "r²SCAN+rVV10", "program": "dft", "energy_above_hull_meV_per_atom": 0, "magnetic_order": "none"}, "notes_on_the_results": {"notes": ["The conductivity would be 13% higher without four-phonon scattering, and 1% lower in the relaxation-time approximation.", "Our own correction for the longest sound waves, which phono3py's mesh samples poorly, gives 12% of the conductivity.", "The grains' walls are taken to scatter every phonon. The conductivity in grains includes 0.19 W/(m K) of tunnelling, which was calculated again with the walls' scattering added to the modes' widths. The values by axis within one grain include tunnelling.", "Tunnelling isn't calculated again for the mean values without four-phonon scattering and with one isotope of each element, but is held at 0.19 W/(m K).", "By the fitted force constants, the lowest optical mode at Γ is 41 cm⁻¹, moving the atoms mostly along c, with 81% of its kinetic energy on Sb (54% on Sb2 and 15% on Sb3) and 17% on Ca (11% on Ca2); and the lowest mode of the waves that double the cell, at q = (0, 1/2, 0), is 28 cm⁻¹, moving the atoms mostly along c, with 76% of its kinetic energy on Sb (29% on Sb2 and 24% on Sb1) and 19% on Ca. Under 40 cm⁻¹ the fit can be off by tens of cm⁻¹, and can hide a weak instability. A mode can be low because its atoms are heavy, so these shares needn't show which atom is held most loosely.", "A separate calculation of its harmonic spectrum, by frozen waves, found no imaginary mode at its own wavevectors.", "The remaining notes are on the crystal's structure and ground state.", "The ground state's band edges weren't searched for again with spin–orbit coupling, so its gap with that may be too wide.", "In r²SCAN+rVV10, a gap as narrow as this crystal's is often half the real one, or less."]}, "run_times": {"this_property": ["Drawing of randomly displaced supercells: 2 s on 4 vCPUs (AMD EPYC).", "r²SCAN+rVV10 single point, 58 runs: from 32 s (78 atoms, 2×2×2 k-mesh) to 2.1 min (130 atoms, 2×2×2 k-mesh) on 16 vCPUs (AMD EPYC), summing to 74 min.", "r²SCAN DFPT permittivity and Born charges with their ground state (26 atoms, 81 k-points, 216-point k-mesh for the density and further k-points of its own for the field's response): 3.6 min on 16 vCPUs (AMD EPYC).", "phono3py and FourPhonon, phonon Boltzmann transport with three-phonon scattering and randomly sampled four-phonon processes, after a fit of force constants to given forces (26 atoms, 195 three-phonon q-points): 5.4 min on 16 vCPUs (AMD EPYC).", "Together these used 22 vCPU-hours."]}}